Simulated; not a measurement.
{"formula": "NiRhSn4", "space_group": "I4/mcm", "property": "Bader charges", "method": {"name": "r²SCAN, with Bader's analysis of the density", "program": "our DFT code", "known_error": "In our tests on over 100 crystals, our DFT code's and VASP's mean charges of an element differed by 0.01 e in the median, and by about 0.3 e at most, in perchlorates, where our DFT code's match a calculation with all the electrons."}, "notes": ["A Bader charge is not an oxidation state: in a salt it's usually smaller, and in an alloy it also counts how the atoms share the space.", "Our own script averages the atoms' charges, and gives any maximum of the density on a bond between two like atoms of a non-metal or metalloid to those atoms.", "Electrons between the atoms, as in an electride, count as an atom's unless the density has a maximum there.", "The values leave out spin–orbit coupling."], "structure": {"cell": {"a": 6.414, "c": 11.41}, "sites": [["Ni", "4c", 0, 0, 0], ["Rh", "4a", 0, 0, 0.25], ["Sn", "16l", 0.1628, 0.6628, 0.1288]], "relaxed_in": "r²SCAN", "starting_structure": "a calculated one from the Alexandria database"}, "values": {"mean_charges_e": {"Ni": -0.22, "Rh": -0.87, "Sn": 0.27}, "mean_basin_volumes_Å3": {"Ni": 14.5, "Rh": 18.6, "Sn": 21.1}}, "ground_state": {"method": "r²SCAN", "program": "our DFT code", "energy_above_hull_meV_per_atom": 109, "magnetic_order": "none"}, "notes_on_the_results": {"notes": ["The remaining notes are on the crystal's structure and ground state.", "The crystal lies 109 meV per atom above another structure of this formula, one from Alexandria in space group P4/mmm."]}, "run_times": {"this_property": ["Our DFT code, r²SCAN single point with Bader charges (12 atoms, 432 k-points): 82 s on 4 vCPUs (Intel Xeon)."]}}